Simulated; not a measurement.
{"material": "amorphous Bi₆₁Al₃₂Ta₇ oxide", "nominal_atomic_percent": {"Al": 12.45, "Bi": 23.74, "O": 61.09, "Ta": 2.72}, "how_its_cells_were_made": "The learned potential PET-MAD-S 1.6 cooled 6 melts of about 100 atoms (starting temperature 3500 to 4100 K) at 77 to 89 K/ps, with its pressure corrected to DFT's, to 45% of their starting temperature, and then to 300 K in a few ps. VASP, in r²SCAN+rVV10 without spin, then relaxed each glass's atoms and volume at 0 K. Springs kept the hot anions from pairing. So fast a quench leaves more disorder than a real glass has, and the composition may really crystallise or unmix.", "cell": "Number 6 of 6. One cell's values scatter about the glass's.", "atoms_in_the_cell": {"Al": 13, "Bi": 25, "O": 62, "Ta": 2}, "structure": {"method": "A learned potential's quench, last relaxed in r²SCAN+rVV10 by our DFT code.", "cubic_cell_side_angstrom": 11.626, "positions_angstrom": {"Al": [[0.21, 4.86, 9.19], [5.66, 5.86, 6.96], [9.62, 2.6, 9.48], [8.49, 7.89, 2.23], [2.84, 0.79, 11.39], [0.43, 2.87, 11.41], [5.06, 7.49, 9.73], [0.13, 0.01, 5.24], [9.56, 11.45, 7.92], [0.12, 2.37, 2.95], [3.33, 0.97, 6.1], [7.91, 7.23, 11.04], [6.04, 7.62, 4.38]], "Bi": [[8.45, 5.22, 4.61], [0.91, 11.34, 8.73], [11.27, 10.15, 2.3], [6.6, 4.29, 9.7], [8.74, 3.42, 0.94], [6.14, 5.37, 1.88], [9.23, 9.39, 5.28], [5.62, 3.25, 5.0], [6.33, 11.03, 4.59], [10.58, 2.91, 6.38], [2.81, 5.31, 11.24], [3.39, 2.85, 9.18], [2.93, 7.55, 2.74], [0.13, 5.81, 4.06], [9.19, 10.4, 10.97], [6.23, 0.24, 9.28], [11.22, 6.96, 0.53], [5.73, 9.45, 0.99], [2.45, 4.87, 6.42], [9.28, 6.18, 7.9], [5.77, 1.3, 1.17], [2.75, 11.5, 3.26], [0.63, 8.04, 7.32], [4.44, 9.19, 7.16], [2.88, 3.87, 2.89]], "O": [[5.51, 11.23, 2.55], [2.84, 5.45, 4.23], [9.96, 5.46, 3.16], [4.62, 5.87, 10.3], [10.05, 2.37, 2.55], [10.62, 10.93, 9.4], [2.17, 10.85, 11.0], [10.48, 1.25, 4.9], [7.15, 5.08, 7.5], [10.28, 4.1, 8.73], [1.86, 0.14, 5.63], [1.67, 4.17, 8.53], [6.32, 7.96, 10.86], [6.5, 3.98, 0.35], [0.38, 8.94, 0.33], [8.8, 3.04, 5.18], [9.59, 1.63, 8.0], [1.24, 9.24, 9.04], [4.41, 4.58, 7.11], [3.57, 5.66, 1.59], [10.58, 2.14, 10.86], [3.71, 2.32, 4.99], [1.82, 2.04, 10.6], [0.84, 2.88, 1.45], [8.22, 11.08, 9.23], [7.68, 7.45, 3.73], [6.8, 1.55, 4.32], [1.59, 6.97, 10.88], [7.87, 1.65, 1.79], [8.04, 2.77, 10.19], [9.99, 8.05, 6.74], [6.5, 11.36, 11.38], [3.21, 8.48, 0.83], [0.78, 0.74, 3.35], [0.35, 4.57, 10.91], [5.86, 8.89, 5.58], [0.53, 3.67, 4.11], [2.4, 6.89, 6.87], [5.61, 10.03, 8.62], [0.92, 6.32, 2.09], [5.06, 3.69, 3.01], [4.68, 11.45, 5.92], [11.5, 6.48, 8.55], [3.09, 1.43, 7.76], [8.15, 6.62, 1.05], [7.66, 4.17, 2.85], [1.67, 9.74, 2.77], [5.1, 8.06, 2.94], [11.24, 11.28, 6.99], [8.73, 11.36, 3.64], [4.33, 1.22, 10.54], [10.21, 5.18, 6.13], [11.18, 10.07, 4.54], [3.67, 8.53, 9.84], [5.36, 7.31, 7.97], [9.19, 8.35, 10.57], [7.73, 9.3, 1.51], [8.58, 10.87, 6.57], [8.0, 5.77, 10.07], [5.73, 6.13, 5.23], [3.21, 0.94, 1.45], [10.24, 8.22, 2.33]], "Ta": [[8.75, 1.55, 3.74], [2.17, 8.92, 10.93]]}}, "density": {"method": "The volume that VASP's r²SCAN+rVV10 gave after the learned potential's quench.", "known_error": "It was 4% from the measured density (root mean square) in 45 oxide glasses and dense films.", "g_per_cm3": 7.32}, "thermal_conductivity": {"method": "Calculated by the harmonic theory of Allen and Feldman, in r²SCAN+rVV10 without spin, by our plane-wave PAW DFT code. That relaxed the cell's atoms again at its volume, to 0.003 eV/Å, and found its force constants by perturbation theory, at 500 eV and Γ. They were interpolated to 4×4×4 wavevectors, with the long-ranged forces of the Born charges. A mode's diffusivity sums its couplings to the others by the heat flux, and we gave that sum's delta function a Gaussian's standard deviation of 0.94 meV, which is four spacings of the lower half of the modes. The modes have Bose–Einstein statistics, and the structure is frozen at every temperature. Anharmonicity, the long free paths of sound waves, any electrons' heat and a film's interfaces are left out.", "known_error": "It usually reads low, and it failed its check on films. For about 55 bulk oxide glasses at room temperature, it gave a median 0.8 of the measured value, and 0.65 to 1.1 for eight in ten. About a quarter of those were measured as diffusivities, which we multiplied by our own heat capacities. For 19 oxide and nitride films the median was 0.8 too, but that range was 0.5 to 1.6, and it predicted the changes between one laboratory's films no better than assuming none. In–Zn and In–Ga–Zn oxides read 0.45 to 0.75, and no oxide of Hf or Zr could be checked. Other temperatures are nearly unchecked, and the cold values can be much lower still, as Si₃N₄'s was at 100 K.", "at_300_k_w_per_m_k": 0.57, "along_x_y_and_z_at_300_k_w_per_m_k": [0.574, 0.509, 0.628], "by_temperature_w_per_m_k": {"100 K": 0.31, "150 K": 0.413, "200 K": 0.485, "250 K": 0.535, "300 K": 0.57, "400 K": 0.614, "500 K": 0.638, "600 K": 0.652}}, "dielectric_response": {"method": "Perturbation theory in r²SCAN+rVV10 by our DFT code, on a shifted 2×2×2 mesh, with the ions' part from the harmonic modes at Γ. One soft mode can dominate that part in a cell.", "known_error": "These weren't themselves checked against measurements. In 356 oxide cells both constants were a median 2% above those of a method in VASP, whose static constant erred by about 25% against measured oxides. That one was 1.6 to 1.8 times too high for five of nine films with much La or Zr, and only 0.4 to 0.6 of the four highest measured constants, those of Nb₂O₅, SrTa₂O₆, LaLuO₃ and a bismuth borate.", "electronic_dielectric_constant": 4.58, "static_dielectric_constant": 25.6, "mean_born_charges_e": {"Al": 2.92, "Bi": 3.92, "O": -2.39, "Ta": 5.94}}, "run_times": ["r²SCAN+rVV10 relaxation, perturbation theory with a field and Allen–Feldman sums in our DFT code (102 atoms): 904 s on 16 vCPUs (AMD EPYC)."]}